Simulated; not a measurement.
{"formula": "Sr3MnN3", "space_group": "P6_3/m", "property": "orbital make-up of the electronic states", "method": {"name": "r²SCAN, with Löwdin's projections of the states", "program": "our DFT code", "known_error": "In our tests on 61 crystals, our DFT code and VASP agreed within 0.05 eV on a centre and 1 point on a share nine times in ten, but another choice of orbitals often changes a share by 10 to 60% of itself, and typically moves a centre by 0.1 eV, or by 0.3 for an early metal's d and 0.7 for a metal's p."}, "notes": ["Our DFT code projects the states on free atoms' orbitals, made orthogonal by Löwdin's method, and our own script averages over energy, so counts and shares are approximate.", "A shell's centre is the mean energy of the middle 80% of its filled states, over all its element's atoms, and its marks are the means around their 10% and 90% points. Its count includes its share of the bonds, so a formally empty shell has one too.", "What a shell has below the lowest energy that is counted, as in the 2s bands of N, O and F, is left out, so its count can be short.", "Energies are from the Fermi level, and states are counted down to −12 eV. A shell may have gaps between its marks, so its centre is a mean and needn't be a level. Weight in a distant band can pull a mark far out, and the centre too.", "Densities of states are of both spins, and are converged to about 5%, except beside narrow peaks and in dips. Those at the Fermi level are averaged over about 0.1 eV, so beside a steep edge they take in its tail.", "The rest of the states lies in shells that aren't named, such as most elements' outer s, or in no orbital, as between the atoms. Most metals' empty p shells aren't projected on, so their neighbours' counts and shares take in part of that weight.", "The empty d shell of Sr is projected on for the shares, and not for the counts.", "The d shell of Sr is wide enough to take in part of the neighbours' states, so its weight at the Fermi level can be too high.", "The remaining notes are on the crystal's structure and ground state.", "r²SCAN can give a metal moments that are too large, or that the real one lacks, and can choose the wrong order."], "caution": "The crystal's structure or ground state is in some doubt; see the notes after the results.", "structure": {"cell": {"a": 7.634, "c": 5.274}, "sites": [["Sr", "6h", 0.3635, 0.0889, 0.25], ["Mn", "2c", "1/3", "2/3", 0.25], ["N", "6h", 0.1203, 0.6942, 0.25]], "relaxed_in": "r²SCAN", "starting_structure": "a calculated one from the Materials Project"}, "values": {"filled_shells": {"Mn 3d": {"electrons_per_atom": 5.4, "centre_eV": -3.06, "lower_mark_eV": -4.8, "upper_mark_eV": -0.5}, "N 2p": {"electrons_per_atom": 4.5, "centre_eV": -3.28, "lower_mark_eV": -4.5, "upper_mark_eV": -1.9}}, "states_at_the_fermi_level_per_eV_per_atom": 0.45, "mean_states_per_eV_per_atom_in_ranges_from_the_fermi_level": {"−1.5 to 0 eV": 0.29, "−0.3 to 0 eV": 0.42, "0 to 0.3 eV": 0.33, "0 to 1.5 eV": 0.33}, "shares_at_the_fermi_level_percent": {"N 2p": 42, "Mn 3d": 39, "Sr 4d": 14, "the rest": 4}, "states_at_the_fermi_level_per_eV_per_atom_of_its_element": {"Sr 4d": 0.15, "Mn 3d": 1.25, "N 2p": 0.45}}, "ground_state": {"method": "r²SCAN", "program": "our DFT code", "energy_above_hull_meV_per_atom": 0, "magnetic_order": "ferromagnetic"}, "notes_on_the_results": {"notes": ["Within 1.5 eV of the Fermi level the density of states, per eV and atom and averaged over about 0.1 eV, is highest (0.63) at the upper end of that range. Within 1.5 eV of the Fermi level it is lowest (0.12) at +0.75 eV.", "The remaining notes are on the crystal's structure and ground state.", "Learned potentials relaxed some other structures of this formula and put them higher, and DFT didn't calculate them, so one may still be lower.", "Without a U, r²SCAN may turn an insulating nitride with moments into a metal: in our tests HSE06 opened a gap of over 0.3 eV in 12 of 40 such metals."]}, "run_times": {"this_property": ["Our DFT code, r²SCAN single point with density of states, 2 runs (14 atoms, 252 k-points, 1,300-point k-mesh for the density of states, spin-polarised): 28 to 46 s each on 16 vCPUs (AMD EPYC).", "Of these, the runs added for the analysis of the shells used 12 vCPU-minutes.", "Of these, the runs added for the analysis of the Fermi level used 7.5 vCPU-minutes."]}}